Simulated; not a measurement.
{"property": "adsorption energy", "adsorbate": "Hf(OMe)4", "adsorbate_name": "tetramethoxohafnium", "adsorbate_formula": "C4H12HfO4", "surface": "bare α-MoO₃(010)", "series": ["Adsorption of compounds of Hf on bare α-MoO₃(010), changing the ligands", "Adsorption of Hf(OMe)4 on bare oxides, changing the oxide"], "definition": "The energy of the slab with one adsorbate, less those of the relaxed clean slab and the free adsorbate, so that a negative one means binding. It has no zero-point, thermal or spin–orbit term.", "method": "Plane-wave PAW DFT, with a dipole correction and Gaussian smearing of 0.01 eV, extrapolated to none. r²SCAN+rVV10 relaxed the slabs at a cutoff of 570 eV with a shifted 2×2 mesh. rev-vdW-DF2, RPBE-D3, HSE06-D3 and ωB97M-V are self-consistent single points on those structures, at 510 eV (570 for ωB97M-V). D3 is the dftd3 library's, with zero damping for RPBE and Becke–Johnson damping for HSE06. The free adsorbate is in a box, at Γ, relaxed from a conformer that the learned potential OrbMol chose. The DFT code's cutoffs are the middle of a smooth edge, and its single points have its search for lower electronic states. The slab's runs have no spin, and that with the adsorbate was tested for a magnetic state.", "slab": "The slab was cut from the bulk crystal, with one double layer of octahedra, of which the lower Mo and two in three of their O are held. Its cell has 54 O and 18 Mo, and one adsorbate on one side, which is 0.77 per nm².", "search": "The learned potential PET-MAD with D3 and another learned potential proposed poses from 240 starts and 48 further moves. DFT took a few steps in 10 trials, and went on to relax 4. The search was for the whole molecule, and didn't look for its reactions, whose products may lie much lower. Starts were put in contact, so a barrier may lie between the gas and a structure here.", "known_errors": "Against 25 measured energies of small molecules on bare MgO, TiO₂ and ZnO, r²SCAN+rVV10 passed our check. It missed them by 0.12 eV on average (20% of their mean), always binding too strongly, and changes between like cases by 0.08 eV (23%). The other methods' errors in the energies were 9% in rev-vdW-DF2, 17% in RPBE-D3, 24% in HSE06-D3 and 19% in ωB97M-V. None of those adsorbates had Hf, so this case counts as unchecked. In 76 adsorptions of molecules on silicon and, less often, its oxide and nitride, mostly weak ones, the mean differences from our values corrected to CCSD(T) were 8% (0.05 eV) for r²SCAN+rVV10, 10% for rev-vdW-DF2, 12% for ωB97M-V, 15% for RPBE-D3 and 17% for HSE06-D3. In 70 random cases, two searches that were at least as thorough as this one differed by over 0.05 eV in five (by up to 1.2 eV, or about 50%), and in a sixth only one of them found a minimum with the molecule whole. So a lower structure is missed in a few per cent or more. In 25 cases, 1.3 to 2 times the area moved the energy by 0.02 eV on average (1%), and 0.19 at most. In 27 cases on nine crystalline faces, a slab half as thick again moved it by 0.01 eV on average (1%) and 0.08 at most, but on rutile TiO₂(110) the thickness moved it by up to 0.3 eV (12%).", "notes": ["The face's indices are those of the setting Pbnm. The slab is one sheet, which is too thin for a step that removes Mo.", "The energies count from a single molecule, but its vapour can be largely dimers or larger clusters, from which it would bind less strongly."], "adsorption_energy_eV": {"r²SCAN+rVV10": -0.58, "rev-vdW-DF2": -0.33, "RPBE-D3": -0.33, "HSE06-D3": -0.43, "ωB97M-V": -0.46}, "agreement": "The 5 functionals agree on the sign. They span 0.25 eV, or 43% of r²SCAN+rVV10's value.", "log10_of_the_desorption_rate_per_s": {"about": "Only an estimate, which takes the binding energy for the barrier. Its prefactor of 1e16 per second is assumed, and could be off by two or three powers of ten. Each 0.1 eV of error in the energy is about another, and r²SCAN+rVV10 mostly binds too strongly, so the true rate is probably higher, and may lie outside the range. A reaction may come first.", "150 °C": {"r²SCAN+rVV10": 9, "range_over_the_functionals": [9, 12]}, "300 °C": {"r²SCAN+rVV10": 11, "range_over_the_functionals": [11, 13]}}, "in_r²SCAN+rVV10": {"geometry": {"about": "A bond here is a distance within 0.4 Å of the sum of two covalent radii, or 0.3 Å with H.", "binding": "Its Hf is bonded to 1 O of the surface.", "bonds_to_the_surface": {"adsorbate Hf (which had bonds to 4 O) to surface O (which had bonds to 1 Mo)": {"ang": [2.42], "bond_index_ICOBI": [0.19]}}, "height_of_its_lowest_O_over_the_outermost_O_ang": 1.15, "its_most_changed_bonds_free_and_adsorbed_ang": {"Hf–O": [[1.916, 1.988], [1.916, 1.988], [1.916, 1.909], [1.916, 1.921]], "C–O": [[1.391, 1.418], [1.392, 1.417], [1.392, 1.397], [1.391, 1.394]]}, "largest_move_in_the_slab_but_for_H_ang": {"O": 0.13}, "shortest_distance_to_its_periodic_images_ang": 3.52}, "parts_of_the_energy_eV": {"straining_the_slab": 0.06, "straining_the_adsorbate": 0.5, "between_its_periodic_images_without_the_slab": 0.0, "joining_the_two_in_those_shapes": -1.14}, "rVV10's_term_within_the_whole_eV": -0.52, "bader_charges_e": {"net_on_the_adsorbate's_atoms": 0.08, "at_its_closest_bonds_before_and_after": {"adsorbate Hf (which had bonds to 4 O)": [2.65, 2.64], "surface O (which had bonds to 1 Mo)": [-0.7, -0.81]}}, "dipole_of_the_free_adsorbate_debye": 0.01, "shift_of_the_vacuum_level_on_adsorption_eV": -0.49, "other_relaxed_structures": [{"binding": "No atom of it is within bonding distance of the surface, and it has no ordinary hydrogen bond.", "energy_from_the_same_zero_eV": -0.52}], "structure": {"about": "In Å, from the slab's nearest atom, with z along the outward normal.", "cell_ang": [[11.036, 0.0, 0.0], [0.0, 11.71, 0.0], [0.0, 0.0, 30.0]], "adsorbate": ["Hf 0.00 1.32 2.04", "C 0.00 3.05 4.82", "O 0.00 2.50 3.54", "H 0.89 3.67 4.97", "H -0.88 3.69 4.96", "H -0.01 2.27 5.58", "C 2.82 2.05 1.99", "O 1.72 1.77 1.15", "H 3.76 1.89 1.46", "H 2.80 3.09 2.34", "H 2.83 1.40 2.88", "C -2.82 2.05 1.99", "O -1.72 1.77 1.15", "H -3.76 1.89 1.46", "H -2.80 3.09 2.34", "H -2.83 1.40 2.88", "C 0.00 -1.83 2.81", "O 0.00 -0.43 2.82", "H 0.89 -2.22 2.30", "H 0.01 -2.22 3.84", "H -0.89 -2.22 2.31"], "nearest_atoms_of_the_slab": ["O 0.00 0.00 0.00", "O 3.75 -0.06 -0.01", "O -3.75 -0.06 -0.01", "O -3.73 4.05 0.01", "O 3.73 4.05 0.01", "O 0.00 -3.87 0.00", "O 0.00 3.98 0.02", "O -3.69 1.94 -1.80", "O 3.69 1.94 -1.80", "O 0.00 1.93 -1.85", "Mo 3.69 0.20 -1.65", "Mo -3.69 0.19 -1.65", "Mo 0.00 0.20 -1.68", "O -1.84 -0.09 -2.19", "O 1.84 -0.09 -2.19", "Mo -3.68 4.12 -1.65", "Mo 3.68 4.12 -1.65", "O -1.84 3.80 -2.17", "O 1.84 3.80 -2.17"]}}, "orbital_levels_from_the_vacuum_eV": {"about": "A thin slab's edges differ from a thick crystal's, and may be those of either face. An empty level within 1.2 eV of the vacuum is left out.", "r²SCAN+rVV10": {"clean_slab_over_the_whole_zone": {"highest_filled": -8.9, "lowest_empty": -6.58}, "free_adsorbate": {"highest_filled": -6.27}, "clean_slab_on_the_mesh": {"highest_filled": -9.01, "lowest_empty": -6.4}, "with_the_adsorbate_on_the_mesh": {"highest_filled": -6.33, "lowest_empty": -5.9, "shares_of_those_on_the_adsorbate": [0.98, 0.0]}}, "HSE06": {"clean_slab_over_the_whole_zone": {"highest_filled": -9.62, "lowest_empty": -6.35}, "free_adsorbate": {"highest_filled": -7.11}, "clean_slab_on_the_mesh": {"highest_filled": -9.74, "lowest_empty": -6.15}, "with_the_adsorbate_on_the_mesh": {"highest_filled": -7.11, "lowest_empty": -5.74, "shares_of_those_on_the_adsorbate": [0.98, 0.0]}}}, "runs_below": "They are those on the slab with its adsorbate, and any that ran out of memory. The references' had like inputs, and are left out with their warnings. The first steps were stopped after six on purpose, which the DFT code can call a failure.", "run_times": ["run in the DFT code that needed more memory, 5 runs: 59 to 2,767 s each on 8 vCPUs (AMD EPYC, Intel Xeon).", "relaxations with a learned potential, and not DFT (93 atoms): 48 s on one shared H100.", "search for poses with the learned potential PET-MAD-S 1.6.0 and D3 (93 atoms): 1,204 s on 16 vCPUs (AMD EPYC).", "r²SCAN+rVV10 first steps from several poses in the DFT code, 3 runs (93 atoms): 495 to 2,321 s each on 8 vCPUs (AMD EPYC, Intel Xeon).", "r²SCAN+rVV10 relaxation, 4 runs (93 atoms): 480 to 1,085 s each on 8 vCPUs (AMD EPYC, Intel Xeon).", "r²SCAN+rVV10 single point, 3 runs (93 atoms): 1,206 to 1,510 s each on 16 vCPUs (Intel Xeon).", "rev-vdW-DF2 and RPBE single points (93 atoms): 133 s on 8 vCPUs (AMD EPYC).", "HSE06 single point (93 atoms): 1,828 s on 16 vCPUs (Intel Xeon).", "ωB97M-V single point (93 atoms): 2,188 s on 16 vCPUs (AMD EPYC)."]}